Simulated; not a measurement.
{"formula": "SrIr2P2", "space_group": "P3_221", "property": "lattice thermal conductivity", "of": {"temperature_K": 300}, "method": {"name": "the phonons' Boltzmann equation with three-phonon, four-phonon and isotope scattering, and wave-like tunnelling between branches, on forces from r²SCAN", "program": "The DFT code, phono3py 4.13 and FourPhonon 1.3, with our own scripts for the force constants", "known_error": "In our test of r²SCAN near 300 K on 44 crystals that are bonded in three dimensions, it lay typically 13% above single crystals' measured values and 50% above polycrystals', and one in ten was off by a factor of 2."}, "notes": ["The crystal is taken as perfectly ordered, and any mixing of its elements on one kind of site, as in a solid solution, would usually lower the conductivity, and greatly if their masses differ widely.", "The conductivity is a mean over directions, for the perfect lattice as it is at 0 K, whether or not that survives to this temperature.", "The force constants were fitted to the forces in 92 randomly displaced supercells, with Born charges found by perturbation theory with r²SCAN.", "The strongest bonds set the cubic forces' share, which says little of a loosely held atom.", "The carriers' medians are weighted by the heat that each mode carries, and that of the free path needn't be the product of the other two. These medians follow whichever modes still carry the heat, so more scattering can raise them.", "Branches are counted from the lowest at each wavevector.", "The phonons' mesh has 567 wavevectors, and a listed mode's share of the heat is that of all its equivalent wavevectors together. The modes nearest Γ also stand for the longer waves that the mesh misses, so their shares, and those of the lowest frequencies, depend on the mesh.", "Tunnelling between branches is in the conductivity, and is left out of the shares of the heat and of the medians.", "The grains' walls are taken to scatter every phonon. The values by axis within one grain have the bulk crystal's tunnelling.", "An element's sites are numbered in the order in which the structure lists them.", "Wavevectors q are in the reciprocal axes of the conventional cell.", "The values leave out spin–orbit coupling.", "The remaining notes are on the crystal's structure and ground state.", "The ground state's two gaps alone don't show whether spin–orbit coupling has inverted the bands.", "With spin–orbit coupling a gap in r²SCAN is usually too narrow, unless the bands are inverted, so it needn't be nearer the real one than the gap without."], "caution": "The crystal's structure or ground state is in some doubt; see the notes after the results.", "values": {"conductivity_W_per_m_K": 6.7, "conductivity_by_axis_W_per_m_K": {"a": 5.4, "b": 5.4, "c": 9.4}, "isotopically_pure_conductivity_W_per_m_K": 6.8, "conductivity_in_100_nm_grains_W_per_m_K": 3.9, "conductivity_by_axis_within_one_100_nm_grain_W_per_m_K": {"a": 3.0, "b": 3.0, "c": 5.5}, "frequency_below_which_heat_is_carried_in_100_nm_grains_cm-1": {"50%": 62, "90%": 114}, "percent_of_heat_by_the_lowest_three_branches_in_100_nm_grains": 62, "lattice_thermal_diffusivity_mm2_per_s": 3.4, "isochoric_heat_capacity_MJ_per_m3_K": 1.98, "heat_carriers": {"median_free_path_nm": 62, "median_speed_km_per_s": 2.2, "median_lifetime_ps": 27, "percent_of_heat_capacity_that_carries_half_the_heat": 1.1}, "frequency_below_which_heat_is_carried_cm-1": {"50%": 50, "90%": 101}, "percent_of_heat_by_frequency_cm-1": {"0 to 20": 7, "20 to 40": 25, "40 to 60": 29, "60 to 80": 17, "80 to 100": 12, "100 to 120": 5, "over 120": 5}, "percent_of_heat_by_branch": {"1": 23, "2": 24, "3": 28, "4": 6, "5": 6, "6": 3, "7 to 45": 10}, "modes_that_carry_the_most_heat": [{"branch": 3, "at": "q = (1/9, 0, 0)", "equivalent_wavevectors": 6, "frequency_cm-1": 29, "speed_km_per_s": 4.4, "lifetime_ps": 74, "percent_of_heat": 5.8}, {"branch": 3, "at": "q = (0, 1/9, 1/7)", "equivalent_wavevectors": 6, "frequency_cm-1": 44, "speed_km_per_s": 4.6, "lifetime_ps": 39, "percent_of_heat": 3.1}, {"branch": 3, "at": "q = (1/9, 0, 1/7)", "equivalent_wavevectors": 6, "frequency_cm-1": 46, "speed_km_per_s": 4.7, "lifetime_ps": 36, "percent_of_heat": 2.9}, {"branch": 3, "at": "q = (1/9, 1/9, 1/7)", "equivalent_wavevectors": 12, "frequency_cm-1": 59, "speed_km_per_s": 4.0, "lifetime_ps": 29, "percent_of_heat": 2.8}, {"branch": 2, "at": "q = (1/9, 0, 0)", "equivalent_wavevectors": 6, "frequency_cm-1": 18, "speed_km_per_s": 2.8, "lifetime_ps": 85, "percent_of_heat": 2.7}, {"branch": 3, "at": "q = (0, 0, 1/7)", "equivalent_wavevectors": 2, "frequency_cm-1": 34, "speed_km_per_s": 5.0, "lifetime_ps": 62, "percent_of_heat": 2.5}, {"branch": 1, "at": "q = (1/9, 0, 0)", "equivalent_wavevectors": 6, "frequency_cm-1": 13, "speed_km_per_s": 2.1, "lifetime_ps": 130, "percent_of_heat": 2.4}, {"branch": 3, "at": "q = (1/9, 1/9, 0)", "equivalent_wavevectors": 6, "frequency_cm-1": 48, "speed_km_per_s": 4.0, "lifetime_ps": 38, "percent_of_heat": 1.9}], "heat_capacity_weighted_anharmonic_linewidth_percent_of_frequency": 0.76, "cubic_forces_at_classical_thermal_displacements_percent_of_harmonic": 16, "four_phonon_percent_of_heat_carrying_phonons_scattering": 3, "tunnelling_percent_of_conductivity": 2}, "structure": {"cell": {"a": 6.729, "c": 7.11}, "sites": [["Sr", "3a", 0.3997, 0, "2/3"], ["Ir", "3a", 0.8707, 0, "2/3"], ["Ir", "3b", 0.4902, 0, "1/6"], ["P", "6c", 0.1232, 0.7839, 0.0422]], "relaxed_in": "r²SCAN", "starting_structure": "a calculated one from the Materials Project"}, "ground_state": {"method": "r²SCAN", "program": "dft", "energy_above_hull_meV_per_atom": 0, "magnetic_order": "none"}, "notes_on_the_results": {"notes": ["The conductivity would be 4% higher without four-phonon scattering, and unchanged in the relaxation-time approximation.", "Our own correction for the longest sound waves, which phono3py's mesh samples poorly, gives 12% of the conductivity.", "By the fitted force constants, the lowest optical mode at Γ is 97 cm⁻¹, moving the atoms mostly perpendicular to c, with 92% of its kinetic energy on Ir (61% on Ir2 and 31% on Ir1); and the lowest mode of the waves that double the cell, at A, is 51 cm⁻¹, moving the atoms mostly perpendicular to c, with 85% of its kinetic energy on Ir (67% on Ir2 and 19% on Ir1).", "A separate calculation of its harmonic spectrum, by frozen waves, found no imaginary mode at its own wavevectors.", "The remaining notes are on the crystal's structure and ground state.", "In r²SCAN, a gap as narrow as this crystal's is often half the real one, or less."]}, "run_times": {"this_property": ["Drawing of randomly displaced supercells: 2 s on 4 vCPUs (AMD EPYC).", "r²SCAN single point, 96 runs: from 25 s (45 atoms, 3×3×3 k-mesh) to 2.3 min (75 atoms, 36 k-points) on 16 vCPUs (AMD EPYC), summing to 92 min.", "r²SCAN DFPT permittivity and Born charges with their ground state (15 atoms, 144 k-points, further k-points of its own for the field's response): 2.0 min on 16 vCPUs (AMD EPYC).", "phono3py and FourPhonon, phonon Boltzmann transport with three-phonon scattering and randomly sampled four-phonon processes, after a fit of force constants to given forces (15 atoms, 567 three-phonon q-points): 3.8 min on 16 vCPUs (Intel Xeon).", "Together these used 26 vCPU-hours."]}}